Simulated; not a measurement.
{"material": "amorphous SiO₂/largely crystalline HfO₂ with an oxide layer of 50% Dy and 50% P", "family": "dipole layers between amorphous silica and largely crystalline hafnia", "design": {"dopant": "Dy", "codopant": "P", "share": 50}, "added_cations_1e14_per_cm2": {"Dy": 3.63, "P": 3.63}, "method": "Learned potentials made this structure. NEP89 quenched the two films, and PET-MAD relaxed them, and then, with every mass set to 25 u, melted the middle of the stack at 5000 K, held it at 3200 K for 4.5 ps, cooled it to 1400 K in 9 ps and then to 100 K, and relaxed it. r²SCAN in our DFT code at 500 eV (PAW, Γ point, dipole correction) then relaxed it for up to 12 steps, towards 0.12 eV/Å. Atoms tagged 0 stayed where the potentials put them, and those tagged 2 moved as one body. The undoped stacks' and crystalline oxides' values were calculated beforehand in our DFT code, with the same PAW files. A threshold shift is the vacuum step of a blank, which is the same stack with a layer of HfO₂, less this stack's. The learned potential is poor for open 4f shells, so it melted Y in place of Dy, and only the DFT relaxation tells the two apart. There Dy is trivalent, with its 4f electrons held in the core, so their levels are left out of the gap. In trials with P alone, no chain of bonds joined the silica to the hafnia in 3 of 16 cells. The shift of such a cell is that of two separate faces with the oxide between them, and not of a bonded gate stack.", "check_against_measurements": "This method missed its check: for six elements, differences between mean shifts were 0.32 V off, where 0.25 was allowed and predicting no change gives 0.44. That supports a large change's direction, and not its size. The other quantities are unchecked. Measured with Dy alone, in other stacks: about −0.25 V from a 1 nm cap, of which an unknown share reached the interface (Van Elshocht et al., Journal of Vacuum Science and Technology B 27, 209, 2009). No measured shift was compared for P.", "limits": "There is no silicon channel, gate metal or fixed charge, and the layer was put at the interface by hand. The potentials have no explicit long-range electrostatics. PET-MAD's energies favour large dipoles more than r²SCAN's do, so it probably exaggerates differences between layers. The slab's free faces can set its gap. The melt's height is fixed by an assumed volume for each oxide, which the added thickness mostly repeats.", "note": "This is one small glass. Its step scatters from glass to glass by 0.6 to 1.2 V, depending on the layer, so only the mean of many is a prediction. A state's shares are as our DFT code divides it among the atoms, and another division would give other shares.", "caution": "Some of these results are doubtful; see the notes after them.", "zero_of_the_shifts": "The blank only adds HfO₂ to HfO₂, which should shift nothing, yet its vacuum step lies 0.26 ± 0.05 V from that of the stack with no layer, for an unknown cause. So the zero of these shifts is unsure by about that much, and those from the blank were mostly more negative than the measured ones. This layer's mean shift is negative from the blank and positive from the stack with no layer, so the calculation doesn't show which way it moves a threshold.", "threshold_shift_of_all_cells_V": {"mean": -0.204, "standard_error": 0.08, "cells": 128, "mean_from_the_stack_with_no_layer": 0.061}, "r2SCAN": {"vacuum_step_hafnia_less_silica_eV": -0.726, "slab_gap_eV": 3.856, "highest_filled_state_shares": {"O": 0.94, "Si": 0.0, "Hf": 0.01, "P": 0.0, "Dy": 0.05}, "lowest_empty_state_shares": {"O": 0.39, "Si": 0.0, "Hf": 0.6, "P": 0.0, "Dy": 0.01}, "threshold_shift_V": -0.768, "largest_force_left_eV_per_angstrom": 0.076, "dopants": {"Dy": {"effective_coordination_number": 4.7, "oxygen_bond_angstrom": 2.224, "share_of_its_oxygens_on_Si": 0.17, "share_of_its_oxygens_on_Hf": 0.44}, "P": {"effective_coordination_number": 3.92, "oxygen_bond_angstrom": 1.539, "share_of_its_oxygens_on_Si": 0.12, "share_of_its_oxygens_on_Hf": 0.5}}, "Si_O_Si_bridges": 46, "oxygens_on_one_Si": 4, "O_O_bonds": 0}, "HSE06_on_that_structure": {"vacuum_step_hafnia_less_silica_eV": -0.795, "slab_gap_eV": 4.898}, "structure_from_the_learned_potentials": {"cell_angstrom": [10.5, 10.5, 30.0], "elements": "O Si Si O O Si Si O O Si O O Si O O O O O Si O O O O O O O O O Si O O Si O O O Si Si O O O Si O O O Si O O Si O O Si Si Si O Si O O O O Si O O Si Si Si O Si Si O O O O Hf Hf O Hf Hf O O O Hf Hf O O O O O O O O O O Hf O O O Hf Hf Hf O O O O O O Hf O Hf O O O O O O O O O Hf Hf Hf O O O Hf O O O Hf O O Hf Hf Hf O O Hf O O Hf O O Hf O Hf O O P O O Dy O O O O O O P Dy O Dy P Dy O O P O O O", "tags": "100010111110100100110000101010101110111100001000010111000110101000100110121112112212122212122221121221112221121211222221211111121211212222111122111111111111111111111111", "positions_angstrom": [[10.389, 0.009, 10.191], [2.773, 7.508, 6.219], [5.548, 6.995, 7.023], [3.584, 1.217, 7.964], [2.617, 1.248, 10.308], [3.217, 6.475, 8.729], [0.023, 4.862, 10.674], [2.98, 2.563, 12.453], [4.656, 10.187, 9.946], [4.885, 9.896, 11.538], [8.298, 2.556, 9.284], [2.497, 7.604, 7.818], [2.534, 1.095, 11.928], [8.548, 8.969, 6.061], [0.393, 4.509, 6.797], [0.156, 8.766, 12.312], [6.854, 7.806, 7.535], [10.115, 5.268, 9.16], [4.002, 1.076, 9.477], [5.062, 8.335, 11.574], [9.142, 8.653, 8.631], [6.147, 5.694, 6.261], [2.276, 0.732, 5.831], [8.913, 0.657, 7.598], [1.293, 3.86, 10.808], [10.33, 0.14, 5.454], [1.04, 0.75, 12.42], [8.212, 4.478, 7.505], [10.385, 10.286, 11.826], [4.796, 1.503, 5.681], [9.116, 4.228, 11.298], [2.027, 4.667, 6.751], [3.266, 6.737, 10.346], [8.896, 0.156, 12.326], [5.156, 2.138, 9.91], [0.05, 9.358, 9.052], [5.279, 3.738, 9.72], [3.61, 10.473, 12.369], [6.222, 0.007, 12.209], [3.129, 7.297, 12.891], [6.69, 4.342, 6.962], [7.545, 0.778, 5.338], [4.416, 7.71, 6.067], [2.776, 3.269, 6.341], [7.554, 0.613, 11.568], [5.593, 3.934, 8.104], [2.401, 5.958, 5.783], [9.656, 5.201, 7.613], [9.346, 6.672, 7.002], [7.522, 2.222, 11.773], [8.824, 0.057, 6.066], [2.72, 3.926, 11.606], [10.233, 7.566, 11.269], [0.583, 8.082, 9.927], [1.202, 10.078, 6.159], [2.55, 5.073, 8.239], [4.798, 6.534, 8.383], [0.446, 6.127, 11.563], [3.918, 4.205, 10.51], [6.364, 1.635, 6.094], [6.64, 4.277, 10.461], [6.475, 1.238, 7.677], [7.93, 3.303, 10.666], [3.366, 1.736, 6.448], [7.773, 1.135, 8.66], [0.888, 9.844, 7.749], [4.244, 6.963, 11.673], [8.456, 7.984, 7.327], [6.737, 3.186, 5.85], [5.355, 5.952, 12.167], [7.538, 0.227, 9.973], [1.851, 8.677, 5.565], [2.621, 5.858, 19.364], [4.601, 2.096, 24.237], [10.174, 1.713, 17.765], [6.297, 1.798, 17.904], [1.029, 8.48, 20.503], [2.85, 0.948, 24.661], [9.703, 9.791, 21.004], [7.314, 0.214, 16.888], [2.848, 10.014, 23.133], [6.353, 10.012, 23.132], [9.825, 4.578, 21.005], [4.6, 3.349, 22.655], [2.47, 0.08, 16.905], [6.353, 8.64, 24.602], [9.851, 8.638, 24.613], [8.111, 8.601, 22.65], [6.299, 9.224, 20.899], [2.848, 6.2, 24.662], [1.132, 8.464, 16.48], [4.601, 0.625, 22.846], [9.848, 4.759, 23.138], [8.1, 5.877, 22.842], [6.351, 0.947, 24.66], [3.077, 9.852, 20.767], [8.162, 8.445, 20.551], [4.6, 7.347, 24.234], [6.41, 5.265, 19.111], [1.092, 8.601, 22.65], [8.103, 3.351, 22.653], [9.866, 7.306, 20.81], [8.838, 6.638, 14.303], [6.673, 4.612, 20.993], [1.099, 0.628, 22.844], [2.847, 4.76, 23.14], [4.599, 5.874, 22.847], [1.112, 3.29, 20.526], [3.402, 5.433, 17.591], [6.352, 3.389, 24.608], [4.811, 0.704, 18.516], [8.102, 0.628, 22.842], [1.026, 7.042, 19.04], [0.942, 9.994, 19.18], [1.099, 3.35, 22.658], [2.846, 8.64, 24.601], [6.35, 6.199, 24.66], [8.102, 2.095, 24.235], [6.35, 4.761, 23.137], [9.766, 5.912, 19.286], [4.601, 8.599, 22.65], [4.888, 6.697, 19.378], [2.77, 7.322, 20.843], [10.068, 7.225, 15.652], [7.828, 6.801, 19.426], [7.694, 1.56, 19.418], [2.27, 2.066, 19.55], [8.102, 7.347, 24.233], [0.881, 4.498, 18.906], [9.846, 3.387, 24.611], [9.672, 0.609, 19.196], [2.884, 0.374, 18.908], [1.097, 7.348, 24.234], [2.649, 4.604, 20.933], [9.847, 6.195, 24.662], [9.85, 10.009, 23.135], [9.85, 0.944, 24.663], [1.098, 5.876, 22.846], [4.473, 8.37, 20.57], [5.746, 3.446, 18.809], [5.359, 3.056, 16.113], [8.194, 3.203, 20.553], [2.85, 3.39, 24.613], [1.099, 2.094, 24.24], [6.728, 4.566, 14.493], [3.203, 8.546, 18.103], [6.552, 4.081, 15.906], [6.259, 5.33, 16.86], [8.662, 7.262, 11.328], [3.172, 3.935, 16.07], [9.78, 5.981, 17.146], [3.518, 8.57, 15.674], [2.544, 4.945, 12.872], [8.764, 8.705, 16.311], [9.953, 2.039, 20.615], [7.724, 3.249, 16.482], [2.592, 6.197, 13.833], [4.697, 7.113, 16.804], [8.403, 9.408, 18.677], [9.989, 3.64, 16.943], [7.688, 9.274, 17.226], [7.52, 5.997, 12.746], [1.211, 3.618, 15.797], [6.468, 8.377, 17.337], [2.513, 9.05, 16.719], [3.628, 5.812, 14.909], [1.258, 6.538, 14.433], [8.396, 4.335, 18.892]]}, "structure_after_r2SCAN": {"cell_angstrom": [10.5, 10.5, 30.0], "elements": "O Si Si O O Si Si O O Si O O Si O O O O O Si O O O O O O O O O Si O O Si O O O Si Si O O O Si O O O Si O O Si O O Si Si Si O Si O O O O Si O O Si Si Si O Si Si O O O O Hf Hf O Hf Hf O O O Hf Hf O O O O O O O O O O Hf O O O Hf Hf Hf O O O O O O Hf O Hf O O O O O O O O O Hf Hf Hf O O O Hf O O O Hf O O Hf Hf Hf O O Hf O O Hf O O Hf O Hf O O P O O Dy O O O O O O P Dy O Dy P Dy O O P O O O", "tags": "100010111110100100110000101010101110111100001000010111000110101000100110121112112212122212122221121221112221121211222221211111121211212222111122111111111111111111111111", "positions_angstrom": [[10.374, -0.009, 10.202], [2.773, 7.508, 6.219], [5.548, 6.995, 7.023], [3.584, 1.217, 7.964], [2.596, 1.202, 10.293], [3.217, 6.475, 8.729], [0.019, 4.833, 10.655], [2.964, 2.524, 12.4], [4.641, 10.156, 9.932], [4.87, 9.877, 11.526], [8.307, 2.55, 9.272], [2.497, 7.604, 7.818], [2.506, 1.048, 11.917], [8.548, 8.969, 6.061], [0.393, 4.509, 6.797], [0.121, 8.702, 12.286], [6.854, 7.806, 7.535], [10.115, 5.268, 9.16], [3.993, 1.052, 9.477], [5.08, 8.319, 11.571], [9.142, 8.653, 8.631], [6.147, 5.694, 6.261], [2.276, 0.732, 5.831], [8.913, 0.657, 7.598], [1.251, 3.785, 10.74], [10.33, 0.14, 5.454], [1.019, 0.697, 12.425], [8.212, 4.478, 7.505], [10.361, 10.235, 11.833], [4.796, 1.503, 5.681], [9.102, 4.224, 11.276], [2.027, 4.667, 6.751], [3.228, 6.755, 10.317], [8.868, 0.082, 12.331], [5.158, 2.107, 9.912], [0.05, 9.358, 9.052], [5.275, 3.705, 9.706], [3.585, 10.431, 12.353], [6.189, 0.024, 12.188], [3.086, 7.288, 12.795], [6.69, 4.342, 6.962], [7.545, 0.778, 5.338], [4.416, 7.71, 6.067], [2.776, 3.269, 6.341], [7.547, 0.584, 11.567], [5.593, 3.934, 8.104], [2.401, 5.958, 5.783], [9.656, 5.201, 7.613], [9.346, 6.672, 7.002], [7.564, 2.189, 11.772], [8.824, 0.057, 6.066], [2.695, 3.854, 11.505], [10.242, 7.534, 11.184], [0.632, 8.084, 9.888], [1.202, 10.078, 6.159], [2.55, 5.073, 8.239], [4.798, 6.534, 8.383], [0.453, 6.104, 11.52], [3.882, 4.167, 10.416], [6.364, 1.635, 6.094], [6.639, 4.236, 10.458], [6.475, 1.238, 7.677], [7.935, 3.268, 10.664], [3.366, 1.736, 6.448], [7.773, 1.135, 8.66], [0.888, 9.844, 7.749], [4.221, 6.968, 11.614], [8.456, 7.984, 7.327], [6.737, 3.186, 5.85], [5.296, 5.908, 12.04], [7.536, 0.222, 9.965], [1.851, 8.677, 5.565], [2.56, 5.839, 18.939], [4.553, 2.023, 23.73], [10.142, 1.693, 17.259], [6.252, 1.752, 17.424], [0.975, 8.455, 20.001], [2.802, 0.875, 24.154], [9.653, 9.75, 20.486], [7.236, 0.192, 16.374], [2.8, 9.941, 22.626], [6.305, 9.939, 22.624], [9.787, 4.523, 20.505], [4.553, 3.276, 22.148], [2.508, 0.082, 16.409], [6.305, 8.567, 24.094], [9.803, 8.566, 24.106], [8.064, 8.528, 22.143], [6.254, 9.211, 20.411], [2.8, 6.128, 24.155], [1.124, 8.51, 16.021], [4.553, 0.552, 22.339], [9.8, 4.686, 22.63], [8.052, 5.804, 22.335], [6.304, 0.874, 24.153], [3.017, 9.841, 20.276], [8.107, 8.412, 20.05], [4.552, 7.274, 23.726], [6.359, 5.204, 18.625], [1.044, 8.528, 22.143], [8.055, 3.278, 22.146], [9.811, 7.278, 20.322], [8.824, 6.609, 13.942], [6.606, 4.518, 20.479], [1.052, 0.555, 22.337], [2.799, 4.687, 22.633], [4.551, 5.801, 22.34], [1.066, 3.242, 20.014], [3.415, 5.382, 17.243], [6.304, 3.316, 24.101], [4.778, 0.655, 18.053], [8.055, 0.555, 22.334], [0.972, 7.016, 18.564], [0.906, 9.984, 18.677], [1.051, 3.277, 22.15], [2.798, 8.567, 24.094], [6.302, 6.126, 24.153], [8.055, 2.022, 23.728], [6.302, 4.688, 22.63], [9.7, 5.882, 18.818], [4.554, 8.526, 22.143], [4.888, 6.705, 18.898], [2.736, 7.314, 20.36], [10.043, 7.245, 15.266], [7.763, 6.768, 18.946], [7.654, 1.541, 18.911], [2.261, 2.102, 18.963], [8.054, 7.274, 23.726], [0.822, 4.463, 18.414], [9.798, 3.314, 24.104], [9.632, 0.578, 18.67], [2.837, 0.366, 18.43], [1.049, 7.275, 23.727], [2.594, 4.549, 20.454], [9.799, 6.122, 24.155], [9.803, 9.936, 22.628], [9.802, 0.871, 24.155], [1.05, 5.803, 22.339], [4.432, 8.368, 20.058], [5.628, 3.414, 18.256], [5.413, 2.946, 15.585], [8.173, 3.154, 20.062], [2.802, 3.317, 24.106], [1.052, 2.021, 23.732], [6.805, 4.46, 14.024], [3.174, 8.548, 17.658], [6.585, 4.0, 15.434], [6.221, 5.255, 16.35], [8.679, 7.242, 11.085], [3.248, 3.788, 15.852], [9.736, 5.967, 16.708], [3.524, 8.526, 15.238], [2.535, 4.928, 12.69], [8.763, 8.764, 15.814], [9.932, 1.983, 20.099], [7.76, 3.213, 16.037], [2.574, 6.133, 13.675], [4.676, 7.071, 16.408], [8.337, 9.389, 18.171], [10.034, 3.632, 16.444], [7.647, 9.268, 16.713], [7.486, 5.953, 12.432], [1.308, 3.555, 15.372], [6.466, 8.322, 16.789], [2.518, 9.05, 16.251], [3.636, 5.722, 14.704], [1.234, 6.427, 14.258], [8.331, 4.301, 18.414]]}, "notes_on_the_results": {"known_limit": "Where our DFT code holds a lanthanide's 4f shell in the core, it uses pslibrary's PAW files with an added f projector. That projector was set by agreement with VASP, so a repeat in VASP isn't wholly independent. "}, "run_times": ["melt and quench of 2 cells with the learned potential PET-MAD, 64 runs (168 atoms): 2,572 to 6,268 s each on 4 vCPUs (AMD EPYC, Intel Xeon).", "r²SCAN relaxation in our DFT code, 128 runs (168 atoms): 143 to 1,090 s each on 16 vCPUs (AMD EPYC, Intel Xeon).", "HSE06 single point in our DFT code, 4 runs (168 atoms): 658 to 1,428 s each on 16 vCPUs (AMD EPYC, Intel Xeon)."]}